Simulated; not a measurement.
{"formula": "Zr2Cr3Mn", "space_group": "C2/m", "property": "surface energy and work function", "of": {"face": "(0 0 1)", "terminations": ["Zr, with Mn at 0.53 Å beneath it as cut", "3 Cr, with Zr at 1.59 Å beneath it as cut"]}, "method": {"name": "r²SCAN on a slab", "program": "dft", "known_error": "In our r²SCAN tests on four faces of Fe and Ni, work functions were 0.25 to 1.0 eV too low, and Fe's mean surface energy matched measurement; other magnets' are untested."}, "notes": ["The slab was started in the crystal's magnetic order, and no other was tried at the face.", "The surface stress is rough: in our test on one face of a metal, it went from 0.8 to 1.9 N/m with the mesh and the thickness.", "The moments are sizes, for each element's outermost atoms, however deep those lie. Each is within a sphere whose radius is about 0.4 of its atom's shortest bond, so a change in that bond at the face changes the value by that alone.", "The cut breaks 38.2 Zr–Cr (2.93 to 3.12 Å), 12.7 Cr–Mn (2.57 to 2.66 Å) and 4.2 Zr–Zr (3.19 Å) bonds per nm², for the two new faces together.", "The slab's two sides differ, so its energy and stress are their means, and any pair of numbers is in the order of the terminations.", "The slab is bare and stoichiometric. A learned potential (PET-OMat) chose its cut and starting positions, from which r²SCAN relaxed it, with its middle held. A reconstruction may have been missed, and no other thickness was tried.", "The remaining notes are on the crystal's structure and ground state.", "r²SCAN puts the magnetic metals Cr, Fe and Co too low in energy beside many of their compounds, so one that has been made can seem unstable, most of all where that element is among its competing phases.", "r²SCAN can give a metal moments that are too large, or that the real one lacks, and can choose the wrong order.", "r²SCAN's large moments on Cr made several metals' volumes over 5% too large in our tests."], "values": {"mean_surface_energy_J_per_m2": 2.06, "work_function_eV": [3.8, 4.4], "mean_tensile_surface_stress_averaged_over_directions_N_per_m": 0.1, "outer_atoms_move_out_from_slab_middle_A": [{"Zr": -0.15}, {"Cr": -0.03}], "moment_within_spheres_of_topmost_atoms_μB": [{"Mn": 3.84, "Cr": 2.63}, {"Mn": 3.22, "Cr": 3.27}], "their_moment_within_spheres_in_the_crystal_μB": [{"Mn": 3.11, "Cr": 2.68}, {"Mn": 3.11, "Cr": 2.68}]}, "structure": {"cell": {"a": 8.769, "b": 5.373, "c": 5.32, "beta": 127.34}, "sites": [["Zr", "4i", 0.3749, 0, 0.6242], ["Cr", "2a", 0, 0, 0], ["Cr", "4e", 0.25, 0.25, 0], ["Mn", "2c", 0, 0, 0.5]], "relaxed_in": "r²SCAN", "starting_structure": "a calculated one from the Alexandria database", "slab": {"atoms": 18, "thickness_A": 12.7, "surface_cell": {"a": 5.14, "b": 5.14, "gamma": 117.0}}}, "ground_state": {"method": "r²SCAN", "program": "dft", "energy_above_hull_meV_per_atom": 76, "magnetic_order": "ferrimagnetic"}, "notes_on_the_results": {"notes": ["Another cut of this face gives 2.27 J/m².", "The remaining notes are on the crystal's structure and ground state.", "The crystal's relaxation began in space group R-3m with 6 atoms in the primitive cell, and didn't keep that symmetry."]}, "run_times": {"this_property": ["The learned potential PET-OMat, first guess at the structure, which DFT may not use (6 atoms): 8 s on 4 vCPUs (AMD EPYC).", "The learned potential PET-OMat, screening and relaxations of candidate slabs, 4 runs (at most 96 atoms): from 44 s (1 face) to 3.2 min (12 faces) on 16 vCPUs, summing to 5.5 min.", "r²SCAN relaxation in a fixed cell, 6 runs (spin-polarised, cell with vacuum): from 2.2 min (18 atoms, 64 k-points, 6 steps) to 5.8 min (18 atoms, 56 k-points, 8 steps) on 16 vCPUs (Intel Xeon), summing to 25 min.", "r²SCAN single point, 12 runs (spin-polarised): from 38 s (6 atoms, 1,936 k-points) to 4.9 min (12 atoms, 1,232 k-points) on 16 vCPUs (Intel Xeon), summing to 35 min.", "Together these used 18 vCPU-hours.", "These runs were for 6 cuts of its faces together."]}}